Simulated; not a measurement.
{"formula": "In2S3", "space_group": "Fddd", "property": "electronic permittivity and Born charges", "method": {"name": "HSE06 perturbation theory, with the ions held, on the structure from r²SCAN", "program": "dft", "known_error": "In our tests of HSE06 on 19 crystals without moments, the electronic permittivity was typically 2% from the measured one, and at worst 35% too low."}, "notes": ["The indices and the reflectance, at normal incidence, hold well below the gap and above the vibrations, and the polarisability is by Clausius and Mossotti's relation. A single permittivity is a mean over directions, and the single index and the reflectance follow from the mean electronic permittivity. The principal indices are listed lowest first, and the birefringence is their spread.", "Tensors have x along a and y in the plane of a and b, and a Born tensor is that of the atom at its site's listed position, with a row for each direction of the field. An element's sites are numbered in the structure's order.", "The structure's stability wasn't tested in HSE06.", "The remaining notes are on the crystal's structure and ground state.", "The gap in r²SCAN is typically 20 to 30% too narrow, by our tests."], "caution": "Some of these results are doubtful; see the notes after them.", "values": {"electronic_permittivity": 6.84, "refractive_index": 2.61, "principal_refractive_indices": [2.588, 2.619, 2.637], "birefringence": 0.049, "reflectance_below_the_gap": 0.2, "electronic_polarisability_Å3_per_formula_unit": 18.2, "electronic_permittivity_tensor": [[6.7, 0, 0], [0, 6.86, 0], [0, 0, 6.96]], "born_charges_e": [{"site": "In1", "mean": 3.49, "tensor": [[3.12, 0.42, 0], [0.48, 3.06, 0], [0, 0, 4.3]]}, {"site": "In2", "mean": 3.96, "tensor": [[4.07, -0.94, 0], [-1.03, 4.41, 0], [0, 0, 3.39]]}, {"site": "S1", "mean": -2.42, "tensor": [[-1.66, 0, 0], [0, -3.58, 0.07], [0, -0.13, -2.02]]}, {"site": "S2", "mean": -2.51, "tensor": [[-2.77, 0.15, 1.06], [0.27, -1.94, 0.02], [0.82, 0.26, -2.84]]}]}, "measured": ["Measured on In2S3 (β, I41/amd): electronic permittivity 6.5 (300 K, n-type).", "Measured on In2S3 (I41/amd): electronic permittivity 6.5.", "Measured on In2S3 (γ, P-3m1): refractive index 2.84 (300 K, Sb-doped).", "Measured on In2S3 (γ, P-3m1): refractive index 3.06 (300 K, As-doped)."], "structure": {"origin_choice": 2, "cell": {"a": 7.536, "b": 10.772, "c": 22.737}, "sites": [["In", "16g", 0.125, 0.125, 0.0464], ["In", "16g", 0.125, 0.125, 0.3747], ["S", "16e", 0.3744, 0.125, 0.125], ["S", "32h", 0.1191, 0.3634, 0.2052]], "relaxed_in": "r²SCAN", "starting_structure": "a calculated one from the Open Quantum Materials Database"}, "ground_state": {"method": "r²SCAN", "program": "dft", "energy_above_hull_meV_per_atom": 34, "magnetic_order": "none"}, "notes_on_the_results": {"notes": ["Those differ slightly, which adds to the error of any difference between the runs, and can by itself fail a check.", "The field's k-mesh was a little too coarse. So HSE06's response is corrected by two thirds of the change that r²SCAN shows from that mesh to a converged one, since HSE06's electronic permittivity changed by about that share in our tests. Uncorrected, the mean electronic permittivity is 6.71.", "Where the gap without exact exchange is narrow or closed, as it is here, HSE06's electronic permittivity can be far off.", "The remaining notes are on the crystal's structure and ground state.", "The crystal lies 34 meV per atom above another structure of this formula, a measured one (COD 4000813) in space group I4_1/amd."]}, "run_times": {"this_property": ["HSE06 single point (20 atoms, 25 k-points): 29 s on 16 vCPUs (Intel Xeon).", "HSE06 DFPT permittivity and Born charges with their ground state (20 atoms, 25 k-points): 15 min on 32 vCPUs (AMD EPYC).", "r²SCAN DFPT permittivity and Born charges with their ground state (20 atoms, 25 k-points): 69 s on 16 vCPUs (AMD EPYC).", "r²SCAN DFPT permittivity and Born charges with their ground state (20 atoms, 48 k-points, further k-points of its own for the field's response): 33 s on 16 vCPUs (AMD EPYC).", "Together these used 8.5 vCPU-hours."]}}